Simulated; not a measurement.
{"property": "migration barrier of a dopant or an impurity", "host": "ZnSe", "host_structure": "zinc-blende", "guest": "Ga", "defect": "interstitial Ga", "charge": 1, "unpaired_electrons": 0, "choice_of_charge": "A rough first look in r²SCAN tried the charges +3 and +1. This one was taken as the lowest of those over part of the gap. It needn't be the stable one at a given Fermi level.", "definition": "The highest point of the lowest path that was found on which the guest can travel without end in at least one direction, counted from the defect's lowest form (a form is a relaxed local minimum), at a fixed charge and spin. As for diffusion in equilibrium, the path needn't pass through that form, though a guest that starts there has to get out of it first. The guest may take a host atom's site while that atom stays beside it (within 3.3 Å for the lowest form, unless the path has a lower one, and about 4.7 Å on the way, or 0.3 Å more in the larger cell). It leaves out the energy to form the defect, and any trapping at others.", "method": "Plane-wave PAW DFT in our DFT code, on the host's r²SCAN lattice, with the supercell fixed and all atoms free. Forms were relaxed from many starts and joined by climbing-image elastic bands, in r²SCAN at 420 eV, in 64 sites with 2×2×2 k-points. The search then went on from its low forms and hops in 128 sites with one mean-value k-point. In all it took 60 relaxations and 35 bands in r²SCAN. r²SCAN's barrier is from single points on the deciding structures, at 520 eV with 2×2×2 k-points. HSE06's adds to each of those the change from r²SCAN to HSE06 in the 64-site cell, where both relaxed the forms and the bands. HSE06 had no search of its own. The barrier has no spin polarisation. Single points at 420 eV, with the searches' k-points, then tested the lowest form and the highest saddle against r²SCAN's triplet and, if that lay under 2.5 eV above, against a start with opposite spins. Warnings about magnetism can come from those. A charged cell has a uniform background, and no correction, which would nearly cancel in a barrier. There is no zero-point, thermal, spin–orbit or added dispersion term.", "known_errors": "Against measured barriers of interstitials, r²SCAN missed 13 in covalent semiconductors, mostly silicon, by 0.11 eV on average (at worst 0.75 too low); 5 of H, Li and He in TiO₂, SnO₂ and In₂O₃ by 0.42 eV on average (at worst 1.15 too low); and 10 loosely measured ones, most in nitrides, by 0.43 eV on average (at worst 1.15 too low). HSE06 did about as well. None was of a halogen or in HfO₂, ZrO₂ or Al₂O₃, and a measured barrier can include trapping or be along a harder direction. The search can miss a lower form or path. A second one, with other random starts and twice the effort, moved 3 of 97 barriers by over 0.1 eV. VASP, on the same structures, came within 0.02 eV of 18 r²SCAN barriers of closed-shell defects in hosts with a gap, on average, and 0.11 at worst.", "migration_barrier_eV": {"r2SCAN": 0.77, "HSE06": 0.78}, "r2SCAN_barrier_is_for_travel": "in all three dimensions", "directions": {"about": "These are r²SCAN's as relaxed, and those by extent count from form A. Directions and planes are in the conventional cell, and stand for their equivalents, which together may span more dimensions than one path does. All but the lowest had a lighter search, and so are upper bounds.", "r2SCAN_barriers_by_extent_of_travel_eV": {"in all three dimensions": 0.68}}, "path": {"about": "Structures and energies here are r²SCAN's as relaxed, before the final single points, and energies count from form A. A letter stands for all of a form's copies by symmetry, and a hop may be taken either way. Up to five of the lowest forms are listed, with those on the path. Other atoms than those named may lie well off their sites.", "forms": {"A": {"r2SCAN_energy_eV": 0.0, "is": "Ga between the sites. Nearest to the guest are 4 Zn at 2.62 to 2.63 Å and 6 Se at 2.90 to 2.92 Å."}, "B": {"r2SCAN_energy_eV": 0.56, "is": "Ga between the sites. Nearest to the guest are 4 Se at 2.63 to 2.65 Å and 6 Zn at 2.89 to 2.97 Å."}, "C": {"r2SCAN_energy_eV": 0.68, "is": "Ga 0.7 Å from a site of Zn, with a displaced Zn atom 2.4 Å from it. Nearest to the guest are 1 Zn at 2.38 Å and 4 Se at 2.55 to 2.76 Å."}, "D": {"r2SCAN_energy_eV": 0.79, "is": "Ga on a site of Zn, with a displaced Zn atom 2.3 Å from it. Nearest to the guest are 1 Zn at 2.32 Å and 3 Se at 2.48 to 2.50 Å."}}, "hops": [{"hop": 1, "between": ["A", "A"], "largest_moves": "Ga by 4.0 Å", "r2SCAN_energies_along_it_eV": [0.0, 0.15, 0.32, 0.65, 0.68, 0.68, 0.65, 0.52, 0.32, 0.1, 0.0], "is_the_highest": true}], "a_sequence_of_hops_that_repeats": [1], "at_the_highest_saddle": "Nearest to the guest are 1 Se at 2.35 Å, 1 Zn at 2.40 Å, 1 Zn at 2.82 Å and 1 Se at 2.84 Å."}, "r2SCAN_as_relaxed_by_sites_in_the_supercell_eV": {"64": 0.8, "128": 0.68, "64, for the larger cell's form and saddle": 0.8}, "structures": {"about": "The cells are the host's r²SCAN ones. The atoms are those within 4.5 Å of the guest, in Å from it, as r²SCAN relaxed them. The saddle needn't lie beside the lowest form.", "space_group": "F-43m (216)", "conventional_cell_ang": [[5.666, 0.0, 0.0], [0.0, 5.666, 0.0], [0.0, 0.0, 5.666]], "supercell_ang": [[0.0, 11.332, 11.332], [11.332, 0.0, 11.332], [11.332, 11.332, 0.0]], "lowest_form": ["Ga 0.00 0.00 0.00", "Zn 1.50 -1.52 -1.53", "Zn 1.51 1.52 1.51", "Zn -1.53 -1.52 1.50", "Zn -1.52 1.51 -1.52", "Se 2.90 0.00 -0.01", "Se -0.01 0.00 2.90", "Se -0.01 2.91 0.00", "Se -0.01 -2.91 -0.01", "Se -0.01 -0.01 -2.92", "Se -2.92 0.00 -0.01"], "highest_saddle": ["Ga 0.00 0.00 0.00", "Se 0.10 -1.88 -1.41", "Zn -2.04 0.64 1.10", "Zn 1.19 0.12 -2.55", "Se 2.27 1.53 -0.73", "Se -0.46 1.91 2.44", "Zn 1.13 -2.89 0.63", "Se 2.28 -1.20 2.04", "Zn 0.93 3.10 0.77", "Zn 0.94 0.24 3.58", "Se -3.27 1.63 -0.73", "Zn 3.81 0.15 0.66", "Se -0.43 1.57 -3.60", "Se -3.22 -1.21 2.08", "Zn -1.82 3.01 -2.15", "Zn -1.97 -2.82 -2.34"]}, "warnings_in_any_run_including_those_set_aside": {"cutoff_below_recommended": "The cutoff of 420 eV is below the recommended 500 eV.", "barrier_in_doubt": "The path is highest at an end point, so it has no barrier, to the accuracy of force_tolerance.", "neb_end_point": "The last end point has a residual force of 0.0619 eV/Å, so the barrier from this end point is underestimated.", "lost_moment": "An atom or the cell lost its initial magnetic moment."}, "run_times": ["a first look at one charge, with several r²SCAN relaxations side by side, in our DFT code (65 atoms): 473 s on 16 vCPUs (AMD EPYC).", "a stretch of the search, which is many r²SCAN relaxations and elastic bands, in our DFT code, 4 runs (65 to 129 atoms): 3,669 to 6,425 s each on 16 vCPUs (AMD EPYC).", "r²SCAN single point, in our DFT code, 2 runs (65 atoms): 67 to 81 s each on 16 vCPUs (AMD EPYC).", "r²SCAN single point, at the higher cutoff and on the finer mesh, in our DFT code, 3 runs (129 atoms): 178 to 218 s each on 16 vCPUs (AMD EPYC).", "relaxations in r²SCAN and then in HSE06, in our DFT code (65 atoms): 273 s on 16 vCPUs (AMD EPYC).", "elastic bands in r²SCAN and then in HSE06, with their ends' relaxations, in our DFT code, 2 runs (65 atoms): 1,232 to 2,370 s each on 16 vCPUs (AMD EPYC).", "HSE06 single point, in our DFT code (65 atoms): 265 s on 16 vCPUs (AMD EPYC).", "r²SCAN single points that test a closed shell against spin-polarised states, in our DFT code (129 atoms): 529 s on 16 vCPUs (AMD EPYC).", "r²SCAN and HSE06 single points that test a closed shell against spin-polarised states, in our DFT code, 2 runs (65 atoms): 1,642 to 1,874 s each on 16 vCPUs (AMD EPYC)."]}